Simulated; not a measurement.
{"formula": "MoFeNiPt", "space_group": "I-4m2", "property": "Bader charges", "method": {"name": "r²SCAN, with Bader's analysis of the density", "program": "our DFT code", "known_error": "In our tests on over 100 crystals, our DFT code's and VASP's mean charges of an element differed by 0.01 e in the median, and by about 0.3 e at most, in perchlorates, where our DFT code's match a calculation with all the electrons."}, "notes": ["A Bader charge is not an oxidation state: in a salt it's usually smaller, and in an alloy it also counts how the atoms share the space.", "Our own script averages the atoms' charges, and gives any maximum of the density on a bond between two like atoms of a non-metal or metalloid to those atoms.", "Electrons between the atoms, as in an electride, count as an atom's unless the density has a maximum there.", "The values leave out spin–orbit coupling.", "The remaining notes are on the crystal's structure and ground state.", "r²SCAN puts the magnetic metals Cr, Fe and Co too low in energy beside many of their compounds, so one that has been made can seem unstable, most of all where that element is among its competing phases.", "r²SCAN can give a metal moments that are too large, or that the real one lacks, and can choose the wrong order."], "values": {"mean_charges_e": {"Mo": 0.77, "Fe": 0.4, "Ni": -0.1, "Pt": -1.08}, "mean_basin_volumes_Å3": {"Mo": 13.3, "Fe": 10.6, "Ni": 11.2, "Pt": 17.9}}, "structure": {"cell": {"a": 3.675, "c": 7.841}, "sites": [["Mo", "2a", 0, 0, 0], ["Fe", "2b", 0, 0, 0.5], ["Ni", "2c", 0, 0.5, 0.25], ["Pt", "2d", 0, 0.5, 0.75]], "relaxed_in": "r²SCAN", "starting_structure": "a calculated one from the Alexandria database"}, "ground_state": {"method": "r²SCAN", "program": "our DFT code", "energy_above_hull_meV_per_atom": 110, "magnetic_order": "ferromagnetic"}, "run_times": {"this_property": ["Our DFT code, r²SCAN single point with Bader charges (4 atoms, 4,800 k-points, spin-polarised): 2.9 min on 4 vCPUs (AMD EPYC)."]}}